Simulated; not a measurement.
{"material": "amorphous Zn₆₄In₂₆Mg₁₀ oxide", "family": "amorphous oxide semiconductors", "design": {"base": "Zn", "second": "In", "second_percent": 26, "third": "Mg", "third_percent": 10, "fourth": null, "fourth_percent": 0}, "nominal_atomic_percent": {"In": 12.21, "Mg": 4.69, "O": 53.05, "Zn": 30.05}, "method": "One cell of this glass, which learned potentials quenched from the melt and DFT then relaxed. One cell's values scatter about the glass's. Springs kept the hot anions from pairing. So fast a quench leaves more disorder than a real glass has, and the composition may really crystallise or unmix. VASP then calculated the cells in r²SCAN+rVV10 at one k-point, without spin. A cell counts as relaxed if no force is over 0.15 eV/Å. A learned potential proposes how the ions follow a strain or a field, and directions in which it slides are pinned. That can leave one cell's modulus a fifth too high. The moduli are Voigt's averages, an upper bound. Neighbours are counted within 1.32 times the cation's usual distance to its three nearest anions, and their means are over the cations. The mean bond length averages each kind of bond's median. The formation energy is from the elements' crystals and molecules, whose runs had their own cutoff and k-meshes, with no correction. The electrons' responses are plain r²SCAN's. ε∞ is from our DFT code, by perturbation theory on a 3×3×3 mesh, with the cells as VASP had relaxed them. The ions' part of κ is VASP's, with Born charges from a finite field at one k-point. The spectrum is VASP's, of independent electrons on a 3×3×3 mesh, with the empty bands raised by HSE06's shift. Tauc's line is fitted where α is 30,000 to 200,000 per cm, and no gap is given where it ends well below the cells' lowest transitions. The index is at 633 nm, from our DFT code's ε∞, with that spectrum's dispersion.", "check_against_measurements": {"summary": "Against measurements on dense films and bulk glasses of oxides and oxynitrides, this method's mean error, and its root-mean-square error in a change, were: density 1% low and 5% (45 cases); Young's modulus 18% low and 21% (29 cases); index 1% high and 3% (34 cases); dielectric constant κ 3% low and 37% (76 cases); Tauc gap 13% low and 23% (31 cases, and 1 with no value). Over amorphous materials of all sorts, they were 1% high and 2% for 50 bond lengths, and 1% high and 13% for 53 coordination numbers. No formation energy or thermal conductivity was compared. Those cases had ε∞ from VASP's finite field at one k-point, so the index and κ with our DFT code's ε∞ haven't been compared with measurements.", "properties": {"density": {"bar": "met", "least_change_taken_as_resolved": "12%"}, "Young's modulus": {"bar": "missed, with an error in a change of 21% (23% among films), against a bar of 11% and 64% for predicting no change", "least_change_taken_as_resolved": "26%"}, "refractive index": {"bar": "missed, with an error in a change of 4.1% among films, against a bar of 3.5% and 19% for predicting no change", "least_change_taken_as_resolved": "7%"}, "dielectric constant κ": {"bar": "missed, with an error in a change of 37% (45% among films), against a bar of 15% and 90% for predicting no change", "least_change_taken_as_resolved": "57%"}, "mean bond length": {"bar": "missed, with an error in a change of 2.7% among films, against a bar of 2% and 22% for predicting no change", "least_change_taken_as_resolved": "4%"}, "mean coordination number": {"bar": "missed, with an error in a change of 13% (15% among films), against a bar of 10% and 69% for predicting no change", "least_change_taken_as_resolved": "17%"}}}, "atoms_in_the_cell": {"In": 12, "Mg": 4, "O": 52, "Zn": 30}, "density_g_per_cm3": 5.934, "youngs_modulus_gpa": 112.543, "mean_coordination": 4.587, "mean_bond_length_angstrom": 2.048, "formation_energy_ev_per_atom": -1.717, "static_dielectric_constant": 12.703, "refractive_index": 2.206, "bulk_modulus_gpa": 109.717, "shear_modulus_gpa": 42.34, "electronic_dielectric_constant": 4.439, "hse06_gap_between_levels_at_gamma_ev": 1.983, "failures": [], "structure_from_the_learned_potential": {"cubic_cell_side_angstrom": 10.648, "positions_angstrom": {"In": [[6.067, 8.251, 3.801], [6.865, 6.62, 0.914], [8.649, 2.088, 5.422], [3.027, 2.295, 1.955], [3.374, 6.442, 6.054], [6.382, 5.28, 5.779], [5.877, 8.054, 8.579], [4.416, 0.893, 9.089], [4.408, 2.723, 5.627], [4.029, 8.13, 1.265], [9.469, 5.023, 6.355], [1.301, 9.974, 9.694]], "Mg": [[6.197, 2.82, 0.32], [8.639, 1.412, 1.721], [6.333, 10.46, 0.957], [1.576, 8.424, 3.982]], "O": [[10.371, 5.329, 2.386], [8.626, 6.348, 10.309], [7.916, 7.809, 2.416], [9.605, 10.53, 2.73], [1.453, 5.617, 6.938], [4.733, 9.522, 5.119], [2.652, 5.244, 4.385], [7.583, 9.059, 5.205], [10.117, 0.543, 5.56], [5.175, 6.713, 4.891], [6.21, 0.927, 9.952], [0.198, 9.056, 8.091], [2.748, 8.542, 10.36], [2.305, 2.313, 6.046], [5.866, 8.308, 0.004], [5.366, 9.966, 7.771], [8.254, 10.492, 0.429], [8.379, 1.238, 7.808], [7.281, 4.579, 1.366], [1.924, 10.313, 3.717], [6.876, 6.408, 7.552], [2.719, 0.116, 8.227], [0.249, 1.17, 8.836], [9.592, 6.885, 7.205], [9.613, 2.792, 0.399], [5.216, 6.724, 2.259], [10.388, 7.989, 4.475], [6.752, 3.738, 9.261], [5.691, 3.941, 4.105], [3.98, 7.567, 7.769], [1.725, 0.781, 0.692], [4.173, 2.456, 0.184], [2.178, 7.479, 2.342], [7.71, 3.723, 6.466], [4.894, 2.323, 7.634], [8.2, 5.635, 4.597], [1.156, 2.24, 3.033], [2.249, 8.237, 5.807], [4.489, 5.587, 9.848], [10.509, 8.666, 0.171], [5.066, 9.631, 2.34], [7.921, 8.837, 8.425], [4.481, 4.659, 6.622], [8.666, 2.684, 3.374], [3.071, 4.414, 1.859], [6.664, 1.595, 1.806], [1.588, 5.928, 10.152], [1.908, 3.317, 9.299], [4.093, 1.74, 3.705], [10.446, 3.544, 5.309], [6.575, 1.439, 5.323], [9.676, 4.296, 8.405]], "Zn": [[7.518, 4.29, 3.244], [6.238, 10.344, 6.073], [6.097, 1.927, 3.505], [1.64, 4.137, 5.642], [1.866, 1.925, 7.895], [1.697, 5.55, 2.665], [9.232, 4.715, 0.762], [4.398, 5.235, 3.261], [9.075, 9.1, 1.423], [8.068, 7.899, 6.658], [7.725, 10.578, 9.221], [3.164, 4.331, 10.54], [3.065, 6.855, 9.272], [0.782, 2.283, 10.524], [0.865, 4.917, 8.686], [10.025, 0.022, 7.443], [10.421, 3.559, 3.288], [9.329, 2.496, 9.037], [6.833, 2.44, 7.767], [9.311, 6.765, 3.44], [1.24, 1.211, 4.798], [9.36, 9.653, 4.448], [3.581, 9.36, 6.849], [1.155, 7.379, 0.667], [0.744, 0.326, 2.286], [0.592, 7.699, 6.617], [3.854, 10.44, 3.723], [7.911, 5.241, 8.846], [9.495, 7.9, 9.214], [5.002, 4.366, 8.481]]}}, "structure_relaxed_by_dft": {"cubic_cell_side_angstrom": 10.61, "positions_angstrom": {"In": [[6.048, 8.224, 3.783], [6.805, 6.579, 0.887], [8.607, 2.069, 5.422], [3.019, 2.28, 1.954], [3.359, 6.423, 6.025], [6.36, 5.262, 5.752], [5.85, 8.026, 8.547], [4.387, 0.896, 9.078], [4.403, 2.709, 5.616], [4.01, 8.121, 1.271], [9.442, 4.999, 6.335], [1.288, 9.939, 9.665]], "Mg": [[6.188, 2.819, 0.325], [8.618, 1.409, 1.71], [6.318, 10.411, 0.932], [1.566, 8.395, 3.965]], "O": [[10.333, 5.314, 2.366], [8.591, 6.331, 10.279], [7.864, 7.774, 2.399], [9.561, 10.496, 2.716], [1.437, 5.599, 6.911], [4.717, 9.479, 5.105], [2.642, 5.213, 4.374], [7.552, 9.043, 5.176], [10.084, 0.537, 5.537], [5.16, 6.696, 4.877], [6.202, 0.94, 9.902], [0.212, 9.006, 8.066], [2.737, 8.521, 10.327], [2.312, 2.283, 6.015], [5.852, 8.312, 0.009], [5.34, 9.935, 7.76], [8.252, 10.476, 0.409], [8.35, 1.233, 7.736], [7.241, 4.552, 1.349], [1.909, 10.276, 3.686], [6.846, 6.391, 7.519], [2.701, 0.108, 8.199], [0.241, 1.162, 8.814], [9.549, 6.854, 7.186], [9.582, 2.781, 0.405], [5.184, 6.705, 2.246], [10.352, 7.951, 4.464], [6.74, 3.728, 9.239], [5.671, 3.922, 4.088], [3.962, 7.532, 7.742], [1.746, 0.77, 0.683], [4.167, 2.445, 0.189], [2.18, 7.449, 2.345], [7.678, 3.714, 6.456], [4.853, 2.326, 7.631], [8.178, 5.608, 4.577], [1.146, 2.235, 3.001], [2.244, 8.215, 5.775], [4.522, 5.606, 9.843], [10.47, 8.637, 0.179], [5.062, 9.619, 2.331], [7.892, 8.803, 8.385], [4.461, 4.646, 6.6], [8.623, 2.652, 3.374], [3.061, 4.389, 1.853], [6.65, 1.576, 1.789], [1.596, 5.893, 10.14], [1.922, 3.308, 9.26], [4.072, 1.741, 3.702], [10.404, 3.513, 5.294], [6.524, 1.45, 5.32], [9.646, 4.272, 8.385]], "Zn": [[7.493, 4.263, 3.223], [6.209, 10.315, 6.072], [6.074, 1.906, 3.483], [1.639, 4.102, 5.63], [1.858, 1.918, 7.859], [1.69, 5.518, 2.658], [9.202, 4.705, 0.742], [4.38, 5.21, 3.239], [9.021, 9.06, 1.414], [8.043, 7.88, 6.618], [7.696, 10.538, 9.173], [3.185, 4.323, 10.5], [3.053, 6.839, 9.249], [0.792, 2.288, 10.49], [0.864, 4.902, 8.663], [9.992, 0.005, 7.412], [10.37, 3.542, 3.268], [9.286, 2.474, 9.002], [6.79, 2.419, 7.757], [9.274, 6.746, 3.415], [1.23, 1.201, 4.772], [9.328, 9.619, 4.431], [3.551, 9.338, 6.832], [1.143, 7.349, 0.679], [0.732, 0.321, 2.255], [0.591, 7.665, 6.591], [3.836, 10.406, 3.718], [7.89, 5.23, 8.802], [9.461, 7.858, 9.178], [4.99, 4.368, 8.455]]}}, "run_times": ["r²SCAN response to a field in our DFT code, 4 runs (98 to 100 atoms): 27 to 34 s each on one H100."]}